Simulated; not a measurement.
{"formula": "Cs4Rb3AgCl8", "space_group": "C2/m", "property": "refractive index and optical absorption", "method": {"name": "r²SCAN+rVV10 by independent particles, moved to HSE06's gap, without excitons, local fields, phonons or spin–orbit coupling", "program": "dft", "known_error": "In our tests on 54 crystals with direct gaps over 1.2 eV, it missed the refractive index measured below the gap by 3% on average, while Abbe numbers were about a quarter too high, and absorption near the edge was often only half the measured."}, "notes": ["The onsets rest on HSE06's gap, which is too narrow in such halides, and leave out excitons, which lower a real edge and so take back part of that error. In our tests on five, that gap lay from 1.5 eV under the measured edge of absorption to 0.3 above it.", "The remaining notes are on the crystal's structure and ground state.", "r²SCAN+rVV10 puts Cu's and Ag's filled d levels too high, so such a compound's gap is typically 1 to 2 eV too narrow, and can close."], "caution": "Some of these results are doubtful; see the notes after them.", "values": {"refractive_index_at_long_wavelengths": 1.61, "electronic_permittivity": 2.58, "refractive_index_at_589_nm": 1.62, "birefringence_at_long_wavelengths": 0.007, "birefringence_at_589_nm": 0.008, "abbe_number": 46, "onset_of_direct_absorption_at_1_per_μm_eV": 5.79, "onset_above_band_gap_eV": 1.12, "onset_of_direct_absorption_at_10_per_μm_eV": 6.39, "direct_absorption_at_589_nm_per_μm": 0, "efficiency_of_an_ideal_solar_cell_0.5_μm_thick_by_direct_absorption_percent": 0.0}, "structure": {"cell": {"a": 16.31, "b": 9.215, "c": 9.373, "beta": 125.67}, "sites": [["Cs", "2a", 0, 0, 0], ["Cs", "2b", 0, 0.5, 0], ["Cs", "4f", 0.25, 0.25, 0.5], ["Rb", "2c", 0, 0, 0.5], ["Rb", "4e", 0.25, 0.25, 0], ["Ag", "2d", 0, 0.5, 0.5], ["Cl", "4i", 0.259, 0, 0.2478], ["Cl", "4i", 0.244, 0, 0.756], ["Cl", "8j", 0.0052, 0.2762, 0.719]], "relaxed_in": "r²SCAN+rVV10", "starting_structure": "a calculated one from the Alexandria database"}, "ground_state": {"method": "r²SCAN+rVV10", "program": "dft", "energy_above_hull_meV_per_atom": 72, "magnetic_order": "none"}, "notes_on_the_results": {"notes": ["Every transition is moved up by 1.08 eV, which makes the least direct gap 4.78 eV, as in HSE06. The band gap in HSE06 is 4.67 eV, and without phonons nothing is absorbed between the two. The calculated cell is nearly 4 copies of a smaller one, whose bands it folds together, so the least direct gap here may be an indirect gap of that smaller cell.", "The transition across r²SCAN+rVV10's least direct gap, at Γ in this cell's folded zone, is forbidden or nearly so: its Kane energy 2|p|²/m is under 0.01 eV. The first transition at that point whose mean Kane energy is 1 eV or more lies 1.01 eV higher.", "Direct absorption that is under 1 per μm, but can still matter in a thick piece, begins at the least direct gap of 4.78 eV.", "Some polarisation reaches 1 per μm at 5.55 eV, but from 5.59 to 5.76 eV none does, and only at 5.82 eV do they all. The first polarisation lies at 3° from c and the last along b, 90° apart. In between, the strongest absorption falls back to 0.55 per μm, at 5.70 eV.", "Up to 12 eV, the mean ε₂, smoothed by 0.1 eV, has peaks of 1.3 at 7.4 eV, 2.2 at 9.1 eV and 3.6 at 10.9 eV.", "A weaker band lies below the main absorption, and the onset at 1 per μm may be either's."]}, "run_times": {"this_property": ["HSE06 single point with band energies (16 atoms, 2×2×2 k-mesh, bands at 1 k-point): 27 s on 16 vCPUs (Intel Xeon).", "r²SCAN+rVV10 single point with independent-particle optics (16 atoms, 3×3×3 k-mesh, 166 bands, k·p interpolation between the k-points): 2.1 min on 4 vCPUs (Intel Xeon).", "r²SCAN+rVV10 single point with independent-particle optics (16 atoms, 3×3×3 k-mesh, 1 k-point for the optics, 46 empty bands): 82 s on 4 vCPUs (Intel Xeon).", "Together these used 21 vCPU-minutes."]}}